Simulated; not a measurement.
{"material": "amorphous Al₅₀Si₃₀Y₂₀ oxide", "nominal_atomic_percent": {"Al": 18.87, "O": 62.26, "Si": 11.32, "Y": 7.55}, "how_its_cells_were_made": "The learned potential PET-MAD-S 1.6 cooled 6 melts of about 98 atoms (starting temperature 3800 to 4400 K) at 84 to 96 K/ps, with its pressure corrected to DFT's, to 45% of their starting temperature, and then to 300 K in a few ps. VASP, in r²SCAN+rVV10 without spin, then relaxed each glass's atoms and volume at 0 K. Springs kept the hot anions from pairing. So fast a quench leaves more disorder than a real glass has, and the composition may really crystallise or unmix.", "cell": "Number 1 of 6. One cell's values scatter about the glass's.", "atoms_in_the_cell": {"Al": 19, "O": 61, "Si": 11, "Y": 7}, "structure": {"method": "A learned potential's quench, last relaxed in r²SCAN+rVV10 by our DFT code.", "cubic_cell_side_angstrom": 10.675, "positions_angstrom": {"Al": [[1.37, 1.71, 6.82], [6.21, 6.67, 10.6], [5.59, 2.15, 6.0], [1.07, 3.88, 10.06], [10.44, 2.92, 4.37], [7.31, 2.11, 3.58], [2.78, 9.66, 5.68], [1.56, 9.47, 0.28], [0.05, 6.46, 0.58], [2.84, 3.15, 4.41], [6.84, 5.57, 2.97], [5.09, 5.48, 7.92], [3.41, 3.17, 1.29], [0.38, 7.37, 5.77], [5.63, 9.84, 7.38], [10.45, 10.35, 5.51], [8.67, 3.5, 9.37], [3.46, 3.55, 7.42], [2.19, 1.35, 9.32]], "O": [[8.95, 9.46, 8.44], [4.95, 6.13, 9.55], [7.33, 3.27, 10.49], [1.01, 7.92, 0.93], [5.75, 0.91, 7.25], [10.12, 3.33, 10.22], [5.22, 10.51, 0.93], [3.02, 10.09, 4.01], [2.29, 7.0, 8.92], [0.62, 1.88, 8.38], [7.65, 9.28, 1.51], [10.53, 7.0, 4.13], [3.83, 0.72, 9.72], [6.53, 5.36, 1.13], [5.49, 7.78, 1.05], [8.29, 4.98, 8.55], [4.05, 3.02, 5.74], [5.88, 1.5, 4.4], [7.28, 1.1, 2.2], [6.11, 6.11, 6.63], [7.14, 3.02, 6.15], [1.35, 5.29, 0.39], [9.83, 8.77, 6.04], [7.05, 7.32, 3.13], [1.89, 4.32, 8.49], [10.6, 4.44, 3.61], [8.71, 7.07, 7.38], [2.29, 2.68, 10.64], [8.28, 5.45, 4.1], [0.75, 6.12, 6.87], [5.42, 9.51, 9.08], [4.36, 9.19, 6.32], [3.23, 9.0, 0.03], [6.9, 3.64, 2.67], [7.56, 7.23, 9.77], [1.43, 10.39, 1.79], [1.39, 0.01, 6.24], [0.26, 1.93, 2.95], [10.52, 10.14, 3.77], [3.46, 5.43, 7.1], [5.61, 9.24, 3.4], [5.1, 2.86, 0.73], [9.56, 6.15, 1.83], [3.32, 2.39, 2.87], [5.21, 5.72, 3.75], [10.11, 6.58, 9.65], [7.05, 8.99, 6.55], [8.37, 2.23, 8.15], [1.15, 10.59, 9.74], [9.64, 0.25, 1.25], [8.77, 2.09, 4.52], [9.7, 3.52, 6.2], [1.81, 8.23, 5.39], [9.49, 0.8, 6.47], [5.07, 3.68, 8.19], [7.7, 0.61, 10.29], [2.91, 1.91, 7.69], [1.36, 2.6, 5.29], [2.73, 4.85, 4.1], [3.73, 4.88, 1.62], [3.16, 7.11, 2.72]], "Si": [[0.11, 0.45, 2.45], [8.56, 8.7, 7.14], [3.68, 5.62, 3.1], [8.67, 2.25, 6.4], [4.46, 9.99, 10.3], [7.98, 0.14, 1.13], [8.71, 6.51, 8.96], [6.41, 8.5, 2.19], [2.01, 5.86, 7.86], [6.45, 3.71, 1.07], [9.77, 5.76, 3.38]], "Y": [[4.58, 0.46, 2.92], [8.05, 5.08, 6.29], [1.59, 8.52, 3.18], [5.93, 1.75, 9.37], [9.73, 0.61, 9.21], [3.13, 6.72, 0.22], [5.61, 7.69, 5.04]]}}, "density": {"method": "The volume that VASP's r²SCAN+rVV10 gave after the learned potential's quench.", "known_error": "It was 4% from the measured density (root mean square) in 45 oxide glasses and dense films.", "g_per_cm3": 3.3}, "thermal_conductivity": {"method": "Calculated by the harmonic theory of Allen and Feldman, in r²SCAN+rVV10 without spin, by our plane-wave PAW DFT code. That relaxed the cell's atoms again at its volume, to 0.003 eV/Å, and found its force constants by perturbation theory, at 500 eV and Γ. They were interpolated to 4×4×4 wavevectors, with the long-ranged forces of the Born charges. A mode's diffusivity sums its couplings to the others by the heat flux, and we gave that sum's delta function a Gaussian's standard deviation of 1.4 meV, which is four spacings of the lower half of the modes. The modes have Bose–Einstein statistics, and the structure is frozen at every temperature. Anharmonicity, the long free paths of sound waves, any electrons' heat and a film's interfaces are left out.", "known_error": "It usually reads low, and it failed its check on films. For about 55 bulk oxide glasses at room temperature, it gave a median 0.8 of the measured value, and 0.65 to 1.1 for eight in ten. About a quarter of those were measured as diffusivities, which we multiplied by our own heat capacities. For 19 oxide and nitride films the median was 0.8 too, but that range was 0.5 to 1.6, and it predicted the changes between one laboratory's films no better than assuming none. In–Zn and In–Ga–Zn oxides read 0.45 to 0.75, and no oxide of Hf or Zr could be checked. Other temperatures are nearly unchecked, and the cold values can be much lower still, as Si₃N₄'s was at 100 K.", "at_300_k_w_per_m_k": 1.02, "along_x_y_and_z_at_300_k_w_per_m_k": [1.04, 1.01, 1.02], "by_temperature_w_per_m_k": {"100 K": 0.469, "150 K": 0.681, "200 K": 0.834, "250 K": 0.943, "300 K": 1.02, "400 K": 1.13, "500 K": 1.19, "600 K": 1.23}}, "dielectric_response": {"method": "Perturbation theory in r²SCAN+rVV10 by our DFT code, on a shifted 2×2×2 mesh, with the ions' part from the harmonic modes at Γ. One soft mode can dominate that part in a cell.", "known_error": "These weren't themselves checked against measurements. In 356 oxide cells both constants were a median 2% above those of a method in VASP, whose static constant erred by about 25% against measured oxides. That one was 1.6 to 1.8 times too high for five of nine films with much La or Zr, and only 0.4 to 0.6 of the four highest measured constants, those of Nb₂O₅, SrTa₂O₆, LaLuO₃ and a bismuth borate.", "electronic_dielectric_constant": 2.8, "static_dielectric_constant": 8.06, "mean_born_charges_e": {"Al": 2.72, "O": -1.84, "Si": 3.19, "Y": 3.64}}, "run_times": ["r²SCAN+rVV10 relaxation, perturbation theory with a field and Allen–Feldman sums in our DFT code (98 atoms): 367 s on 16 vCPUs (AMD EPYC)."]}